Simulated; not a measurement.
{"formula": "CeMg3", "space_group": "Fm-3m", "property": "phonon spectrum", "method": {"name": "harmonic phonons by finite displacements in r²SCAN", "program": "The DFT code for the forces and phonopy 4.13 for the interpolation, with our own scripts for the force constants and sums", "known_error": "Our tests against measurement had no spectrum whose electrons changed their state."}, "notes": ["The remaining notes are on the crystal's structure and ground state.", "r²SCAN leaves the 4f electron of trivalent Ce at the Fermi level, which can make an insulator a metal. A partly filled 4f shell has several states in r²SCAN, and a calculation can end in one that is up to 0.1 eV per atom above the lowest.", "r²SCAN can give a metal moments that are too large, or that the real one lacks, and can choose the wrong order."], "caution": "Some of these results are doubtful; see the notes after them.", "values": {"has_imaginary_modes": null, "highest_frequency_cm-1": null, "mean_frequency_cm-1": null, "zero_point_energy_meV_per_atom": null, "vibrational_entropy_J_per_K_mol_atoms": null, "isochoric_heat_capacity_J_per_K_mol_atoms": null}, "structure": {"cell": {"a": 7.428}, "sites": [["Ce", "4a", 0, 0, 0], ["Mg", "4b", 0.5, 0.5, 0.5], ["Mg", "8c", 0.25, 0.25, 0.25]], "relaxed_in": "r²SCAN", "starting_structure": "a measured one from the Crystallography Open Database"}, "ground_state": {"method": "r²SCAN", "program": "dft", "energy_above_hull_meV_per_atom": 0, "magnetic_order": "antiferromagnetic", "kind_of_order_is_decided_in_this_method": false}, "notes_on_the_results": {"notes": ["The spectrum isn't settled, since shifts of the atoms by about 0.003 Å changed the energy or the moments by more than harmonic forces allow.", "So the following numbers, which the forces give all the same, don't count as values. They may be far off, and show neither that the crystal is stable nor that it would distort. They were found by frozen waves at 4 distinct wavevectors, interpolated by phonopy from a superlattice that is at least 10 Å across. Its magnetic state has less symmetry than its space group, as has any distortion that comes with it, which can split modes, and where it makes two kinds of one named point, the softer is listed. The lowest mode is 61 cm⁻¹ at X.", "At Γ the optical modes are at 172 (×2), 174, 192, 195 (×2), 236 (×2) and 237 cm⁻¹. No mode elsewhere is higher.", "On the zone's boundary, where a wave doubles the cell, the lowest mode at each point is 61 cm⁻¹ at X and 69 cm⁻¹ at L. The softest has 77% of its kinetic energy on Ce and 23% on Mg, and moves the atoms mostly across the wavevector. Ce moves furthest.", "The sums over the zone give a mean frequency of 164 cm⁻¹, a zero-point energy of 30.5 meV per atom, and at 298 K an entropy of 34.1 and a heat capacity of 23.5 J/(K·mol of atoms). The lowest gap in the spectrum runs from 95 to 143 cm⁻¹.", "The remaining notes are on the crystal's structure and ground state.", "Learned potentials relaxed some other structures of this formula and put them higher, and DFT didn't calculate them, so one may still be lower.", "The magnetic order is undecided, since the states that were compared may fill their orbitals differently."]}, "run_times": {"this_property": ["r²SCAN single point, 12 runs (spin-polarised): from 42 s (8 atoms, 768 k-points) to 15 min (16 atoms, 384 k-points) on 16 vCPUs (Intel Xeon), summing to 87 min.", "r²SCAN single point, 4 runs (16 atoms, 384 k-points, spin-polarised): 9.1 to 63 min each on 32 vCPUs (Intel Xeon), summing to 3.1 h.", "r²SCAN single point, with its SCF unconverged, 6 runs (16 atoms, 384 k-points, spin-polarised): 16 to 85 min each on 16 vCPUs (Intel Xeon), summing to 4.1 h.", "phonopy, phonon spectrum and thermal properties from given force constants (4 atoms): 2 s on 4 vCPUs (AMD EPYC).", "Together these used 186 vCPU-hours."]}}